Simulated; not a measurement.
{"formula": "Sn2(SO4)3", "space_group": "P-1", "property": "point defect", "of": {"defect": "O vacancy", "site": ["O", "2i", 0.3208, 0.3906, 0.8582]}, "method": {"name": "HSE06 supercell at one k-point, with the atoms held where r²SCAN+rVV10 left them after a search in PBEsol, and corrected for its size", "program": "VASP 6.6.1, with our DFT code for the band gap and the permittivities, and pydefect 0.10.1 for the correction", "known_error": "Seven anion vacancies' levels were 0.5 eV from measured ones on average."}, "notes": ["Only the nearest neighbours are listed, so longer bonds may be left out.", "The remaining notes are on the crystal's structure and ground state.", "The gap in r²SCAN+rVV10 is typically 20 to 30% too narrow, by our tests."], "caution": "Some of these results are doubtful; see the notes after them.", "structure": {"cell": {"a": 4.828, "b": 8.041, "c": 12.093, "alpha": 88.97, "beta": 86.57, "gamma": 73.51}, "sites": [["Sn", "1a", 0, 0, 0], ["Sn", "1b", 0, 0, 0.5], ["Sn", "2i", 0.2069, 0.4897, 0.2432], ["S", "2i", 0.1391, 0.8409, 0.7505], ["S", "2i", 0.3719, 0.289, 0.513], ["S", "2i", 0.3667, 0.2824, 0.9563], ["O", "2i", 0.0395, 0.6986, 0.7107], ["O", "2i", 0.0642, 0.0672, 0.157], ["O", "2i", 0.1186, 0.9751, 0.6612], ["O", "2i", 0.1901, 0.3638, 0.6081], ["O", "2i", 0.2048, 0.3621, 0.0552], ["O", "2i", 0.2842, 0.1395, 0.4661], ["O", "2i", 0.2966, 0.114, 0.9317], ["O", "2i", 0.3105, 0.7709, 0.0259], ["O", "2i", 0.3234, 0.7882, 0.4485], ["O", "2i", 0.3208, 0.3906, 0.8582], ["O", "2i", 0.3857, 0.4062, 0.4214], ["O", "2i", 0.4337, 0.7841, 0.7851]], "relaxed_in": "r²SCAN+rVV10", "starting_structure": "a calculated one from the Open Quantum Materials Database"}, "values": {"host_band_gap_eV": 4.62, "stable_charges": null, "transition_levels": [{"charges": "+2/0", "above_valence_band_eV": 0.78, "below_conduction_band_eV": 3.84}, {"charges": "0/-2", "above_valence_band_eV": null, "below_conduction_band_eV": null}]}, "ground_state": {"method": "r²SCAN+rVV10", "program": "our DFT code", "energy_above_hull_meV_per_atom": 5, "magnetic_order": "none"}, "notes_on_the_results": {"notes": ["From another starting structure this defect rearranged the whole cell, so a lower form exists, its energies are upper limits, and its levels may be wrong.", "Charges from +2 to −2 were calculated, in a supercell of 102 atoms whose images lie 10.5 Å apart. There, at one mean-value k-point, away from Γ, VASP relaxed twelve defect structures with PBEsol, and then, with r²SCAN+rVV10, the best at each charge that the defect held. A relaxation stops, often at its first step in the second functional, once it is predicted to gain under 4 meV more in the first or 8 meV in the second, and that gain is counted. One that runs out of steps may have up to 50 meV left. The size correction (after Kumagai and Oba) uses a static permittivity of 7 to 23 by axis. Of three sites it is on the one that is lowest at a charge of 0, by 0.66 and 0.69 eV in PBEsol. Its other charges were started only there, and on another site its levels may differ. Of the twelve sites that O has, only three were calculated.", "VASP then ran HSE06 on five of the defect's structures and on the perfect cell, with the atoms held. Those are the states that were stable in r²SCAN or might become so, and the hybrid hasn't tested any other charge. The valence-band top is the perfect cell's highest level, moved by r²SCAN's step from its k-point to the true top, and the gap of 4.6 eV is HSE06's by our DFT code. These values leave out spin–orbit coupling, which hardly changes the ground state's gap.", "The study in r²SCAN has these doubts. At a charge of −2, but for the move of the conduction-band bottom to HSE06's, electrons are bound hardly more deeply than in the perfect crystal, if at all, and may lie on the host. So that charge isn't counted. Whether a charge more negative than 0 is stable isn't known, since that turns on an energy that this method can't give. The hybrid ran only on its structures, so a level beside a charge of −2 isn't settled here either.", "As the Fermi level rises through the gap, the defect's charge seems to go from +2 to 0, then −2. (+2/0) lies 0.78 eV above the valence-band top and 3.84 eV below the conduction-band bottom. It takes more than one electron at once (negative U), and there the charge +1 lies 0.22 eV higher. (0/−2) isn't settled, and came out 3.08 eV above the valence-band top and 1.54 eV below the conduction-band bottom. It takes more than one electron at once (negative U), and there the charge −1 lies 0.50 eV higher.", "Counting from the valence-band top, the study from r²SCAN+rVV10's energies, in the same gap, has (+2/0) at 0.84 eV; (0/−2) at 3.07 eV. Not all of that study's levels are settled.", "At a charge of 0, its nearest S (at first 1.45 Å away) moves about 0.1 Å inwards. At a charge of −2, one O atom nearby moves 1.0 Å, and then has 1 S at 1.45 Å, while 3 other O atoms move 0.5 to 0.8 Å. At a charge of +2, one O atom nearby moves 1.1 Å, and then has 1 S at 1.55 Å, while 4 other O atoms move 0.6 to 1.0 Å.", "At a charge of +2, HSE06 leaves a force of 0.7 eV/Å, net of any in the perfect cell, on an atom, so that state might gain up to some tenths of an eV by relaxing.", "In the study in r²SCAN, the last hole at a charge of +2 is bound hardly more deeply, if at all, than one that traps itself in the perfect crystal, which gains 1.07 eV with its self-interaction avoided. So it may belong or pass to the host, and that charge may not be stable. HSE06 often makes so wide a gap too narrow, by a few tenths of an eV or, in the widest, by over 2 eV, so levels may lie further from one edge or both than is given, and one just inside the true gap may be missed.", "The remark that a lower form exists rests on runs at a charge of +4 and −4, beyond the charges that were calculated here. So a further charge may be stable, but that doesn't show a lower form at any of these."]}, "run_times": {"this_property": ["Our DFT code, r²SCAN single point, 2 runs (34 atoms): 9 s (24 k-points) and 26 s (96 k-points) on 16 vCPUs (AMD EPYC).", "Our DFT code, r²SCAN single point with band energies, 4 runs (34 atoms): from 18 s (48 k-points, bands at 4 k-points) to 66 s (24 k-points, bands at 74 k-points) on 16 vCPUs (AMD EPYC), summing to 2.2 min.", "Our DFT code, HSE06 single point with band energies (34 atoms, 16 k-points, bands at 5 k-points): 4.7 min on 16 vCPUs (AMD EPYC).", "Our DFT code, r²SCAN DFPT Γ-point phonons, permittivity and Born charges with their ground state (34 atoms, 24 k-points, further k-points of its own for the field's response): 2.3 min on 16 vCPUs (AMD EPYC).", "pydefect, finite-size charge corrections, 16 runs: 2 to 4 s each on 4 vCPUs (AMD EPYC), summing to 50 s.", "Its runs, timed or not, include those on the perfect crystal, and the semilocal search for the defect's structures."]}}